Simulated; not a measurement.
{"formula": "Al2Si2O7", "space_group": "C2/c", "property": "dielectric response", "method": {"name": "r²SCAN perturbation theory, at 0 K", "program": "dft", "known_error": "In our tests against measurements, in r²SCAN, electronic permittivities of main-group and closed-shell compounds were typically 4% too high (65 crystals), and static ones under 20 were 4% off (85, mostly measured at room temperature)."}, "notes": ["The indices and the reflectance, at normal incidence, hold well below the gap and above the vibrations, and the polarisability is by Clausius and Mossotti's relation. A single permittivity is a mean over directions, and the single index and the reflectance follow from the mean electronic permittivity. The principal indices are listed lowest first, and the birefringence is their spread.", "Tensors have x along a and y in the plane of a and b, and a Born tensor is that of the atom at its site's listed position, with a row for each direction of the field. An element's sites are numbered in the structure's order.", "The listed frequencies are harmonic, at Γ and transverse, with each degenerate set given once. Stability away from Γ wasn't calculated.", "The remaining notes are on the crystal's structure and ground state.", "The gap in r²SCAN is typically 20 to 30% too narrow, by our tests."], "values": {"static_permittivity": 6.36, "electronic_permittivity": 2.71, "ionic_permittivity": 3.66, "refractive_index": 1.65, "principal_refractive_indices": [1.637, 1.65, 1.65], "birefringence": 0.014, "reflectance_below_the_gap": 0.06, "electronic_polarisability_Å3_per_formula_unit": 10.0, "static_permittivity_tensor": [[5.79, 0, -0.37], [0, 6.33, 0], [-0.37, 0, 6.97]], "electronic_permittivity_tensor": [[2.69, 0, -0.02], [0, 2.72, 0], [-0.02, 0, 2.71]], "born_charges_e": [{"site": "Al", "mean": 2.92, "tensor": [[2.74, 0.18, -0.2], [0.02, 3.11, -0.07], [-0.21, -0.02, 2.91]]}, {"site": "Si", "mean": 3.34, "tensor": [[3.41, 0.17, 0], [0.25, 3.25, -0.02], [0.02, -0.03, 3.35]]}, {"site": "O1", "mean": -1.75, "tensor": [[-2.74, 0, -0.44], [0, -1.23, 0], [-0.42, 0, -1.29]]}, {"site": "O2", "mean": -1.83, "tensor": [[-1.84, -0.18, -0.23], [-0.21, -1.9, -0.49], [-0.2, -0.52, -1.76]]}, {"site": "O3", "mean": -1.73, "tensor": [[-1.42, -0.24, 0.18], [-0.27, -2.13, 0.4], [0.19, 0.45, -1.63]]}, {"site": "O4", "mean": -1.82, "tensor": [[-1.53, -0.25, 0.48], [-0.2, -1.71, -0.14], [0.4, -0.12, -2.23]]}], "infrared_active_frequencies_cm-1": [130, 180, 202, 205, 294, 306, 323, 329, 367, 407, 409, 413, 444, 485, 544, 545, 556, 560, 637, 638, 643, 732, 772, 840, 847, 866, 923, 1072, 1080, 1089], "permittivity_that_each_adds": [0.01, 0.02, 0.0, 0.01, 0.18, 0.2, 0.23, 0.67, 0.03, 0.0, 0.1, 0.2, 0.1, 0.05, 0.12, 0.36, 0.36, 0.0, 0.08, 0.08, 0.02, 0.05, 0.01, 0.21, 0.09, 0.18, 0.06, 0.06, 0.09, 0.1], "other_optical_frequencies_cm-1": [140, 165, 176, 186, 236, 282, 289, 326, 339, 347, 360, 373, 410, 414, 425, 470, 492, 506, 524, 561, 587, 612, 614, 692, 707, 726, 948, 949, 983, 1006, 1066, 1084, 1130], "highest_polar_longitudinal_frequency_cm-1": 1182}, "measured": ["Measured on Al2Si2O7 (high-pressure phase): refractive index 1.757 (at 589 nm, mean index, synthesised above about 100 kbar, possible OH content)."], "structure": {"cell": {"a": 6.91, "b": 7.656, "c": 9.4, "beta": 111.5}, "sites": [["Al", "8f", 0.1753, 0.0743, 0.4782], ["Si", "8f", 0.2386, 0.2533, 0.7953], ["O", "4e", 0, 0.6817, 0.25], ["O", "8f", 0.1078, 0.0901, 0.1055], ["O", "8f", 0.2144, 0.4209, 0.106], ["O", "8f", 0.2192, 0.2685, 0.366]], "relaxed_in": "r²SCAN", "starting_structure": "a calculated one from the Materials Project"}, "ground_state": {"method": "r²SCAN", "program": "dft", "energy_above_hull_meV_per_atom": 8, "magnetic_order": "none"}, "notes_on_the_results": {"notes": ["Of the 3.66 that the ions add to the mean permittivity, 0.67 comes from the vibration at 329 cm⁻¹ (kinetic energy 65% O and 31% Al), 0.36 from that at 556 cm⁻¹ (71% O and 22% Al) and 0.36 from that at 545 cm⁻¹ (67% O and 30% Al). The lowest vibration that adds 0.1 or more is at 294 cm⁻¹ (83% O), and adds 0.18. The polar vibrations' mean frequency, weighted by what each adds and taken over inverse squares, is 430 cm⁻¹. That leaves out those under 294 cm⁻¹, which together add only 0.04.", "The lowest optical vibration's kinetic energy is 85% O, and the highest one's 66% O and 34% Si.", "The structure's symmetry forbids piezoelectricity."]}, "run_times": {"this_property": ["r²SCAN DFPT Γ-point phonons, permittivity and Born charges with their ground state (22 atoms, 45 k-points, 45-point k-mesh for the density and further k-points of its own for the field's response): 4 s on one H100 GPU."]}}